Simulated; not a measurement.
{"formula": "Hf6ON2", "space_group": "P-31m", "property": "electric field gradients and quadrupole couplings", "method": {"name": "r²SCAN", "program": "dft", "known_error": "In our tests on 74 crystals, 83 quadrupole couplings of various elements lay typically 10% from the measured ones, and within 25% four times in five, though small ones can be far off."}, "notes": ["The gradients are for atoms at rest. Vzz is the tensor's principal value of largest size. A coupling is the size of eQVzz/h, for the isotope's tabulated quadrupole moment Q (Stone, IAEA, INDC(NDS)-0833, 2021).", "Spin–orbit coupling is left out, which can move the gradients at and beside Hf. In our tests it moved some heavy elements' by next to nothing, and Bi's in Bi₂Se₃ by over half."], "caution": "Some of these results are doubtful; see the notes after them.", "structure": {"cell": {"a": 5.575, "c": 5.11}, "sites": [["Hf", "6k", 0.3362, 0, 0.2536], ["O", "1a", 0, 0, 0], ["N", "2d", "1/3", "2/3", 0.5]], "relaxed_in": "r²SCAN", "starting_structure": "a calculated one from the Alexandria database"}, "values": {"sites": {"Hf": {"Vzz_1e21_V_per_m2": 6.94, "asymmetry": 0.99, "isotope": "177Hf", "quadrupole_coupling_size_MHz": 566, "highest_NQR_line_MHz": 108}, "O": {"Vzz_1e21_V_per_m2": -0.2, "asymmetry": 0.0, "isotope": "17O", "quadrupole_coupling_size_MHz": 0.125, "highest_NQR_line_MHz": 0.038}, "N": {"Vzz_1e21_V_per_m2": -0.38, "asymmetry": 0.0, "Vzz_axis": "along c", "isotope": "14N", "quadrupole_coupling_size_MHz": 0.188, "highest_NQR_line_MHz": 0.141}}}, "ground_state": {"method": "r²SCAN", "program": "dft", "energy_above_hull_meV_per_atom": 44, "magnetic_order": "none"}, "notes_on_the_results": {"notes": ["By Löwdin's projections, N's p orbital along the axis of Vzz holds 1.40 electrons, and the two across it 1.39 each on average. These counts move charge from anions to cations, so they compare only between sites with like neighbours, and to about 0.03 electron. In our tests an imbalance of under 0.2 electron followed the gradient poorly.", "At Hf and O, a coarser mesh of k-points may change the gradient by up to a quarter, or by 0.04 × 10²¹ V/m² where it is small.", "Where the asymmetry is near 1, Vzz's sign and axis say little."]}, "run_times": {"this_property": ["r²SCAN single point with electric field gradients, 2 runs (9 atoms): 15 s (1,872 k-points) and 24 s (3,600 k-points) on 16 vCPUs (AMD EPYC).", "r²SCAN single point (9 atoms, 768 k-points): 38 s on 4 vCPUs (AMD EPYC).", "Together these used 13 vCPU-minutes."]}}